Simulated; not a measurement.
{"material": "amorphous MgZrO₃ on 4H-SiC", "family": "amorphous insulators on GaN and silicon carbide", "design": {"channel": "4H-SiC", "host": "Mg", "guest": "Zr", "share": 0.5, "nitrogen": 0}, "what": "one cell of amorphous MgZrO₃", "formula": "Mg22Zr22O66", "method": "Quenched from the melt with the learned potential PET-MAD, which also gave the vibrations, and relaxed with its cell in r²SCAN (our DFT code). The gap with vibrations is from one snapshot, so its difference from the gap at rest is noisy. A gap is at Γ. It passes over one filled level for every 20 anions, and up to as many empty ones that are spread over fewer than ten atoms. The optical permittivity is from r²SCAN in VASP.", "check_against_measurements": {"summary": "Barriers for holes were compared with 18 photoemission values from three groups, mostly of simple oxides on GaN. A change of insulator within one group's values was 0.63 eV off, against 1.03 eV for predicting no change, but among the metal oxides alone it was hardly better than predicting no change. Barriers for electrons failed the same check (1.6 eV off, no better than no change), and oxynitrides, the interface's own dipole and the other properties are unchecked.", "properties": {"barrier for holes": {"bar": "missed, with an error in a change of 0.63 eV, where 0.5 was allowed and predicting no change gives 1.03", "least_change_taken_as_resolved": "0.65 eV"}}, "failed": {"barrier for electrons": "an error in a change of 1.63 eV, against a bar of 0.50 and 1.60 for predicting no change"}}, "caveats": ["The hybrid's gaps of these glasses can miss those of real films by about 2 eV either way. Silica's is 9.9 eV against a measured 8.9 (Afanas'ev and Stesmans, 2000), and MgO's barriers on GaN are 2.3 eV for holes and 0.1 for electrons, against a measured 1.2 and 2.8 (Supardan and colleagues, 2019)."], "caution": "Some of these results are doubtful; see the notes after them.", "quench_ps": 14.4, "partly_crystallised": false, "density_g_cm3": 4.25, "optical_permittivity_zz": 3.647, "gap_ev": {"r2scan": 4.448, "hse06": 5.48, "dielectric_dependent_pbe0": 6.452, "dielectric_dependent_pbe0_with_vibrations": 6.066}, "cations": {"Mg": {"anions_around": 4.636, "median_bond_angstrom": 2.027}, "Zr": {"anions_around": 5.955, "median_bond_angstrom": 2.092}}, "largest_force_left_ev_angstrom": 0.028, "structure_from_learned_potential": {"lattice_angstrom": [[11.221, 0.0, 0.0], [0.0, 11.221, 0.0], [0.0, 0.0, 11.221]], "sites_fractional": [["O", 0.4023, 0.5417, 0.3988], ["O", 0.1671, 0.4984, 0.4489], ["O", 0.5008, 0.5516, 0.6342], ["Zr", 0.3449, 0.4328, 0.949], ["O", 0.9889, 0.5545, 0.09], ["Mg", 0.6905, 0.6304, 0.2387], ["O", 0.8578, 0.9383, 0.0337], ["O", 0.8844, 0.7143, 0.8921], ["O", 0.5499, 0.7828, 0.6869], ["Zr", 0.066, 0.1654, 0.2772], ["O", 0.0641, 0.9711, 0.9122], ["Mg", 0.2029, 0.1084, 0.9412], ["O", 0.4221, 0.3374, 0.2735], ["O", 0.9203, 0.4328, 0.4423], ["Mg", 0.5023, 0.2304, 0.8265], ["O", 0.7402, 0.4755, 0.6031], ["Mg", 0.8953, 0.4557, 0.2481], ["Zr", 0.8411, 0.5937, 0.4792], ["Mg", 0.9455, 0.7833, 0.3034], ["Mg", 0.7381, 0.1311, 0.1873], ["Mg", 0.6312, 0.7973, 0.5283], ["O", 0.6621, 0.6436, 0.4334], ["O", 0.9247, 0.9856, 0.6647], ["Mg", 0.8449, 0.3306, 0.5736], ["O", 0.9988, 0.3157, 0.6553], ["O", 0.3434, 0.9808, 0.6133], ["O", 0.7685, 0.1729, 0.5813], ["O", 0.7187, 0.7149, 0.0773], ["O", 0.7971, 0.7358, 0.6051], ["O", 0.1592, 0.7245, 0.9558], ["O", 0.9072, 0.0894, 0.2339], ["Mg", 0.7986, 0.2836, 0.9073], ["O", 0.5469, 0.3377, 0.5584], ["O", 0.4558, 0.1058, 0.4287], ["O", 0.5866, 0.2159, 0.1301], ["O", 0.008, 0.3255, 0.1872], ["Zr", 0.9513, 0.0972, 0.0303], ["Zr", 0.9981, 0.8247, 0.9797], ["Zr", 0.5892, 0.1657, 0.5344], ["O", 0.6841, 0.0952, 0.361], ["Zr", 0.6847, 0.8754, 0.0054], ["O", 0.5065, 0.4494, 0.0291], ["O", 0.521, 0.617, 0.1989], ["O", 0.0019, 0.695, 0.4514], ["O", 0.1729, 0.463, 0.8881], ["Zr", 0.4678, 0.0972, 0.0413], ["O", 0.8929, 0.9008, 0.4252], ["Mg", 0.1298, 0.659, 0.1256], ["Zr", 0.7784, 0.0438, 0.7259], ["O", 0.6632, 0.4159, 0.3374], ["O", 0.2471, 0.609, 0.2355], ["O", 0.2033, 0.0426, 0.341], ["O", 0.6725, 0.5825, 0.8604], ["Zr", 0.9581, 0.8315, 0.5804], ["Mg", 0.2425, 0.9725, 0.1777], ["O", 0.8154, 0.2042, 0.0543], ["Zr", 0.2759, 0.4432, 0.293], ["Mg", 0.3094, 0.1549, 0.6434], ["Mg", 0.2027, 0.9384, 0.7268], ["O", 0.0449, 0.6783, 0.6739], ["O", 0.3755, 0.2294, 0.9614], ["O", 0.5434, 0.0498, 0.8837], ["Zr", 0.8289, 0.5681, 0.9923], ["Zr", 0.5411, 0.9979, 0.3071], ["O", 0.5241, 0.8375, 0.3729], ["Zr", 0.17, 0.6626, 0.5336], ["O", 0.1215, 0.0891, 0.1161], ["O", 0.338, 0.8397, 0.7955], ["O", 0.0646, 0.2285, 0.9424], ["Zr", 0.3928, 0.7074, 0.2931], ["Mg", 0.7304, 0.7308, 0.7676], ["O", 0.2549, 0.3064, 0.5841], ["O", 0.2863, 0.7636, 0.4341], ["Mg", 0.1434, 0.6133, 0.8042], ["O", 0.4004, 0.0607, 0.2083], ["O", 0.742, 0.4785, 0.1278], ["O", 0.1952, 0.2861, 0.3437], ["Mg", 0.3509, 0.4407, 0.6415], ["Mg", 0.5475, 0.6249, 0.0136], ["Zr", 0.4849, 0.9503, 0.7226], ["Mg", 0.3368, 0.1793, 0.3273], ["Mg", 0.253, 0.9322, 0.4703], ["Mg", 0.8561, 0.0727, 0.4215], ["O", 0.1349, 0.8669, 0.581], ["O", 0.1932, 0.1096, 0.7624], ["O", 0.7222, 0.8984, 0.8265], ["Zr", 0.5751, 0.3838, 0.1794], ["Mg", 0.0356, 0.1893, 0.7683], ["O", 0.8733, 0.1409, 0.8389], ["O", 0.3242, 0.8139, 0.162], ["Zr", 0.0633, 0.3913, 0.0218], ["O", 0.6217, 0.9878, 0.1357], ["O", 0.8992, 0.4236, 0.9181], ["O", 0.5188, 0.8028, 0.9781], ["O", 0.8516, 0.6271, 0.2996], ["Mg", 0.4149, 0.6779, 0.7348], ["Zr", 0.3375, 0.8003, 0.9737], ["O", 0.6297, 0.9837, 0.6028], ["O", 0.3194, 0.9854, 0.9994], ["O", 0.4342, 0.3919, 0.7904], ["Zr", 0.6164, 0.4569, 0.7395], ["O", 0.9938, 0.1908, 0.4424], ["O", 0.6614, 0.2996, 0.8086], ["Zr", 0.0941, 0.337, 0.5077], ["Zr", 0.5622, 0.4927, 0.4631], ["O", 0.4814, 0.145, 0.6805], ["O", 0.2362, 0.4109, 0.105], ["O", 0.0357, 0.8025, 0.1555], ["O", 0.268, 0.5969, 0.6738], ["O", 0.3848, 0.6183, 0.9169]]}, "structure_after_r2scan": {"lattice_angstrom": [[11.121, 0.088, -0.026], [0.088, 11.287, -0.005], [-0.026, -0.005, 11.199]], "sites_fractional": [["O", 0.4042, 0.5448, 0.4015], ["O", 0.1699, 0.4976, 0.4528], ["O", 0.5018, 0.5493, 0.6313], ["Zr", 0.3432, 0.4325, 0.9475], ["O", 0.9939, 0.564, 0.0761], ["Mg", 0.6898, 0.6325, 0.2384], ["O", 0.8564, 0.9417, 0.0344], ["O", 0.8779, 0.7208, 0.8914], ["O", 0.5506, 0.7816, 0.6853], ["Zr", 0.066, 0.1672, 0.2782], ["O", 0.0649, 0.9711, 0.9153], ["Mg", 0.2031, 0.1096, 0.9418], ["O", 0.4281, 0.3426, 0.281], ["O", 0.9217, 0.4303, 0.4452], ["Mg", 0.5026, 0.2316, 0.8257], ["O", 0.7388, 0.4731, 0.6013], ["Mg", 0.871, 0.4391, 0.2592], ["Zr", 0.8422, 0.5917, 0.4795], ["Mg", 0.9447, 0.7784, 0.3018], ["Mg", 0.7356, 0.1291, 0.1857], ["Mg", 0.6304, 0.7939, 0.526], ["O", 0.6614, 0.6398, 0.4322], ["O", 0.9238, 0.9778, 0.6705], ["Mg", 0.8434, 0.3275, 0.5731], ["O", 0.9987, 0.3183, 0.6561], ["O", 0.3434, 0.981, 0.6149], ["O", 0.7705, 0.1693, 0.581], ["O", 0.722, 0.7172, 0.0818], ["O", 0.7967, 0.7332, 0.6036], ["O", 0.1606, 0.7269, 0.9538], ["O", 0.9069, 0.0916, 0.2352], ["Mg", 0.798, 0.2851, 0.9083], ["O", 0.5483, 0.3336, 0.5538], ["O", 0.4543, 0.1006, 0.4301], ["O", 0.5841, 0.2178, 0.1299], ["O", 0.0022, 0.3295, 0.1887], ["Zr", 0.9515, 0.0984, 0.0308], ["Zr", 0.9968, 0.8258, 0.9801], ["Zr", 0.589, 0.1613, 0.534], ["O", 0.683, 0.0932, 0.3607], ["Zr", 0.6853, 0.8746, 0.0044], ["O", 0.509, 0.4462, 0.0244], ["O", 0.5205, 0.6101, 0.1977], ["O", 0.0034, 0.6929, 0.4503], ["O", 0.1711, 0.4626, 0.8871], ["Zr", 0.4665, 0.0998, 0.0415], ["O", 0.8913, 0.8985, 0.4232], ["Mg", 0.133, 0.6607, 0.1228], ["Zr", 0.7786, 0.0448, 0.7277], ["O", 0.6785, 0.4144, 0.3339], ["O", 0.2457, 0.6116, 0.2394], ["O", 0.2028, 0.0441, 0.3425], ["O", 0.6719, 0.5833, 0.8588], ["Zr", 0.9567, 0.8289, 0.5795], ["Mg", 0.2444, 0.9743, 0.1784], ["O", 0.8136, 0.2058, 0.0553], ["Zr", 0.2761, 0.4463, 0.2961], ["Mg", 0.3091, 0.154, 0.6452], ["Mg", 0.2005, 0.9398, 0.7277], ["O", 0.0437, 0.6782, 0.6729], ["O", 0.3733, 0.232, 0.9596], ["O", 0.5422, 0.0503, 0.885], ["Zr", 0.8301, 0.5717, 0.991], ["Zr", 0.5409, 0.9964, 0.3063], ["O", 0.5275, 0.8352, 0.3688], ["Zr", 0.1722, 0.6644, 0.5333], ["O", 0.1226, 0.0923, 0.1176], ["O", 0.3391, 0.8415, 0.7963], ["O", 0.0648, 0.231, 0.9453], ["Zr", 0.394, 0.7068, 0.2947], ["Mg", 0.7271, 0.7333, 0.7658], ["O", 0.2564, 0.3052, 0.5847], ["O", 0.2892, 0.7654, 0.4353], ["Mg", 0.1438, 0.6141, 0.8049], ["O", 0.3994, 0.0644, 0.2088], ["O", 0.7394, 0.4809, 0.1228], ["O", 0.195, 0.2885, 0.3418], ["Mg", 0.3505, 0.4413, 0.6383], ["Mg", 0.547, 0.6211, 0.0109], ["Zr", 0.4872, 0.9496, 0.7247], ["Mg", 0.3386, 0.1823, 0.3291], ["Mg", 0.2531, 0.9329, 0.4717], ["Mg", 0.8575, 0.0709, 0.4197], ["O", 0.1353, 0.8644, 0.5816], ["O", 0.1917, 0.1103, 0.7632], ["O", 0.7165, 0.9009, 0.8248], ["Zr", 0.5768, 0.3863, 0.177], ["Mg", 0.0365, 0.1966, 0.7721], ["O", 0.875, 0.1422, 0.8395], ["O", 0.3254, 0.8139, 0.1623], ["Zr", 0.0612, 0.3945, 0.0245], ["O", 0.6199, 0.9876, 0.1341], ["O", 0.8968, 0.4234, 0.9196], ["O", 0.5211, 0.7986, 0.9755], ["O", 0.8526, 0.621, 0.2998], ["Mg", 0.4162, 0.678, 0.7338], ["Zr", 0.3383, 0.8013, 0.9733], ["O", 0.631, 0.9827, 0.6033], ["O", 0.3205, 0.9864, 0.0011], ["O", 0.4341, 0.3927, 0.7884], ["Zr", 0.6167, 0.4568, 0.7397], ["O", 0.9942, 0.1904, 0.4443], ["O", 0.6623, 0.2983, 0.8053], ["Zr", 0.0938, 0.3376, 0.5082], ["Zr", 0.5663, 0.487, 0.4612], ["O", 0.4825, 0.1435, 0.6815], ["O", 0.2368, 0.4142, 0.1068], ["O", 0.0356, 0.8035, 0.1555], ["O", 0.269, 0.5981, 0.6744], ["O", 0.3839, 0.6178, 0.9168]]}, "notes_on_the_results": {"known_limit": "Against 12 measured cases on GaN and SiC, ten of this method's conduction edges were within about 0.8 eV, as often high as low. MgO's was about 3 eV too low, and that of an oxide of Al and Ti 1.5 eV too high. So a change in the barrier for electrons between insulators was no better than predicting none. "}, "run_times": ["r²SCAN and HSE06 on the channel's crystal in our DFT code (8 atoms): 8 s on 16 vCPUs (Intel Xeon).", "melt, quench and vibrations of the glass with PET-MAD, 6 runs (110 atoms): 1,913 to 2,056 s each on 4 vCPUs (AMD EPYC).", "r²SCAN relaxation of the glass in our DFT code, 6 runs (110 atoms): 125 to 583 s each on 16 vCPUs (AMD EPYC).", "levels of the glass in our DFT code, once with HSE06 and twice with dielectric-dependent PBE0, 6 runs (110 atoms): 225 to 669 s each on 16 vCPUs (AMD EPYC).", "melt and quench of the insulator on the channel with PET-MAD, 10 runs (285 atoms): 1,089 to 1,690 s each on 16 vCPUs (AMD EPYC, Intel Xeon).", "r²SCAN relaxation of the stack in our DFT code, 10 runs (381 atoms): 170 to 395 s each on 16 vCPUs (AMD EPYC, Intel Xeon)."]}